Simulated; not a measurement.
{"series": "Loss of CF3 from MH2(CF3) as a radical, in the gas", "what_changes": "the central atom, M", "about": "These values are gathered from the members' own records, and the series may have further members that aren't given here. A pair of members is compared in the methods that have both. The methods disagree on it if two put it in opposite orders, each by more than any stated margin, and it's otherwise too close to tell if one is within that margin. Signs are counted likewise. A percentage is null where the mean size is within the margin. Agreement between methods doesn't show that they're right.", "quantities": [{"quantity": "the reaction's enthalpy at 298 K, in kJ/mol", "methods_and_checks": ["Single points, in Gaussian bases, on PBE0-D3(BJ) structures, with shared vibrational and spin–orbit terms. CCSD(T) is in a triple-zeta basis, with MP2's correction to quadruple zeta. A member may never have been made. The check that follows covers only the members that are marked as within it. On 36 measured main-group bond enthalpies (nearly all to H, halogens or alkyls, and none of them to Ga or In), ωB97M-V is off by a mean of 10 kJ/mol (3.1%), and passes the marks that were set beforehand."], "members": [{"member": "BH2(CF3)", "ωB97M-V": 440.6, "PBE0-D3(BJ)": 413.5, "r²SCAN-D4": 399.7, "ωB97M(2)": 434.4, "CCSD(T)": 428.9}, {"member": "AlH2(CF3)", "ωB97M-V": 344.0, "PBE0-D3(BJ)": 307.9, "r²SCAN-D4": 301.6, "ωB97M(2)": 336.5, "CCSD(T)": 331.6}, {"member": "GaH2(CF3)", "ωB97M-V": 312.6, "PBE0-D3(BJ)": 290.9, "r²SCAN-D4": 284.3, "ωB97M(2)": 312.8, "CCSD(T)": 312.2}, {"member": "InH2(CF3)", "ωB97M-V": 273.7, "PBE0-D3(BJ)": 249.3, "r²SCAN-D4": 240.8, "ωB97M(2)": 269.2, "CCSD(T)": 266.6}, {"member": "PH2(CF3)", "note": "It's within the check.", "ωB97M-V": 311.5, "PBE0-D3(BJ)": 288.1, "r²SCAN-D4": 277.9, "ωB97M(2)": 307.6, "CCSD(T)": 299.6}, {"member": "AsH2(CF3)", "note": "It's within the check.", "ωB97M-V": 268.4, "PBE0-D3(BJ)": 253.8, "r²SCAN-D4": 246.8, "ωB97M(2)": 271.0, "CCSD(T)": 265.2}, {"member": "BiH2(CF3)", "ωB97M-V": 206.5, "PBE0-D3(BJ)": 193.7, "r²SCAN-D4": 187.5, "ωB97M(2)": 206.1, "CCSD(T)": 204.2}], "agreement": {"margin": 4.0, "all methods": {"on_each_member's_sign": {"agree": 7, "disagree": 0}, "on_each_pair's_order": {"agree": 19, "disagree": 1, "too_close_to_tell": 1}}, "PBE0-D3(BJ) against ωB97M-V": {"on_each_member's_sign": {"agree": 7, "disagree": 0}, "on_each_pair's_order": {"agree": 19, "disagree": 1, "too_close_to_tell": 1}, "mean_difference": -22.9, "mean_absolute_difference_as_percent_of_the_mean_size": 7.4, "mean_absolute_difference_in_changes_between_members_as_percent_of_their_mean_size": 10.9}, "r²SCAN-D4 against ωB97M-V": {"on_each_member's_sign": {"agree": 7, "disagree": 0}, "on_each_pair's_order": {"agree": 19, "disagree": 1, "too_close_to_tell": 1}, "mean_difference": -31.2, "mean_absolute_difference_as_percent_of_the_mean_size": 10.1, "mean_absolute_difference_in_changes_between_members_as_percent_of_their_mean_size": 12.8}, "ωB97M(2) against ωB97M-V": {"on_each_member's_sign": {"agree": 7, "disagree": 0}, "on_each_pair's_order": {"agree": 19, "disagree": 0, "too_close_to_tell": 2}, "mean_difference": -2.81, "mean_absolute_difference_as_percent_of_the_mean_size": 1.2, "mean_absolute_difference_in_changes_between_members_as_percent_of_their_mean_size": 5.3}, "CCSD(T) against ωB97M-V": {"on_each_member's_sign": {"agree": 7, "disagree": 0}, "on_each_pair's_order": {"agree": 19, "disagree": 0, "too_close_to_tell": 2}, "mean_difference": -7.0, "mean_absolute_difference_as_percent_of_the_mean_size": 2.3, "mean_absolute_difference_in_changes_between_members_as_percent_of_their_mean_size": 7.1}}}, {"quantity": "the length of the bond that breaks, in Å", "methods_and_checks": ["Relaxed in PBE0-D3(BJ), in the DFT code. On 33 measured gas-phase bond lengths, PBE0-D3(BJ) is off by a mean of 0.009 Å (0.5%), and passes the marks that were set beforehand."], "members": [{"member": "BH2(CF3)", "PBE0-D3(BJ)": 1.596}, {"member": "AlH2(CF3)", "PBE0-D3(BJ)": 2.03}, {"member": "GaH2(CF3)", "PBE0-D3(BJ)": 2.025}, {"member": "InH2(CF3)", "PBE0-D3(BJ)": 2.229}, {"member": "PH2(CF3)", "PBE0-D3(BJ)": 1.882}, {"member": "AsH2(CF3)", "PBE0-D3(BJ)": 2.006}, {"member": "BiH2(CF3)", "PBE0-D3(BJ)": 2.31}]}]}